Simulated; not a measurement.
{"reaction": "Os(CO)4 → Os(CO)3 + CO", "what": "Loss of CO from tetracarbonylosmium as a neutral molecule, in the gas", "ligands": {"CO": "carbonyl"}, "about": "Each species is calculated as one uncharged molecule in vacuum, in its lowest form found, whatever its form in a real solid, liquid or vapour. Molecules are chosen to fill series, and some have never been made.", "series": ["Loss of CO from M(CO)4 as a neutral molecule, in the gas", "Loss of CO from Os(CO)ₙ as a neutral molecule, in the gas"], "method": {"program": "The DFT code, in Gaussian basis sets, with all electrons and scalar relativity (X2C).", "structures": "Shapes, conformers and spins were searched with the learned potential OrbMol-v2. The lowest few of each spin were then relaxed in PBE0-D3(BJ), which also gave the harmonic vibrations. That used x2c-TZVPPall on C and H, and the energies' basis on other atoms.", "energies": "Single points on those structures, each with a search for lower electronic states, in x2c-TZVPPall (quadruple zeta from K on) with added diffuse functions, and with no counterpoise correction. Open shells are unrestricted, and so is a singlet where that lowers it. Each species has the spin that is lowest in ωB97M-V, which is the main method. ωB97M(2) is a double hybrid. Its second-order term can fail badly for a partly filled d shell, above all in the first row.", "CCSD(T)": "On restricted Hartree–Fock orbitals, in x2c-TZVPPall, plus MP2's change on going to x2c-QZVPPall with added diffuse functions. Hf to Hg instead have cc-pwCVTZ-PP and cc-pwCVQZ-PP, with core potentials. The valence is correlated, with any shells just under it, and the rest is frozen. It isn't extrapolated to a complete basis.", "thermal_terms": "An ideal gas at 1 bar, of rigid rotors with PBE0-D3(BJ)'s unscaled harmonic vibrations. The entropy of modes under about 100 cm⁻¹ is damped by Grimme's formula. Only one conformer counts, so entropies and free energies of floppy molecules are rough. All the methods share these terms, and the spin–orbit shift.", "charges_and_bond_orders": "Intrinsic charges and spin populations come from the DFT code's own form of intrinsic atomic orbitals, and bond orders are Wiberg–Mayer indices in similar orbitals.", "spin_orbit_coupling": "Its shift is that of self-consistent two-component PBE0, in a triple-zeta basis with spin–orbit core potentials on heavy atoms. A light degenerate radical has its first-order lowering instead, and a free F, Cl or Br atom has its hydride's shift plus that lowering (an atom's from the DFT code's built-in PBE atom)."}, "check_against_measurements": "On 25 measured binding enthalpies of neutral ligands (mostly CO on transition metals, and amines and ethers on group 13), ωB97M-V is off by a mean of 13 kJ/mol (12%), and misses the marks that were set beforehand. Its changes between like molecules are 52% off, and 23 of the 27 clear ones have the right sign. The other methods' mean errors are PBE0-D3(BJ) 14% (a miss), r²SCAN-D4 17% (a miss), ωB97M(2) 27% (a miss), CCSD(T) 9.9% on 18. CCSD(T)'s leaves out 2 cases with a free Cu atom or opposed spins, withheld by a rule made after this check showed that such values can be far off.", "check_of_the_search": "Of 139 random reactions that were searched again, with 2.5 times the effort and other random starts, 0 of 263 species and 2 of 32 saddles came out over 4 kJ/mol lower. The largest fall in a barrier was 41 kJ/mol (13%). The reaction enthalpies moved by a mean of 0.1 kJ/mol (0.04%). That leaves out 1 whose repeat hadn't ended.", "products_less_reactants": {"enthalpy_at_298_K_kJ_per_mol": {"ωB97M-V": 196.1, "PBE0-D3(BJ)": 221.6, "r²SCAN-D4": 230.4, "ωB97M(2)": 206.6, "CCSD(T)": 194.1}, "agreement": "The 5 values agree on its sign. They span 36 kJ/mol, or 19% of ωB97M-V's.", "its_parts_kJ_per_mol": {"ωB97M-V electronic energy": 203.7, "spin–orbit shift": -1.7, "PBE0-D3(BJ) zero-point energy": -8.0, "heating to 298 K": 2.1}, "PBE0-D3(BJ)_entropy_at_298_K_J_per_mol_K": 161, "ωB97M-V_Gibbs_energy_at_1_bar_kJ_per_mol": {"298 K": 148, "500 K": 114, "700 K": 80}, "D3(BJ)_dispersion's_part_of_PBE0's_value_kJ_per_mol": 7.0}, "the_broken_bond_in_PBE0-D3(BJ)": {"ligand": "CO", "distances_Å": {"Os–C": 1.922}, "bond_order": 0.95, "relaxed_force_constant_N_per_m": 250, "ligand's_intrinsic_charge_e": -0.07, "ligand's_Bader_charge_e": -0.2, "electronic_energy_to_part_the_unrelaxed_fragments_kJ_per_mol": 257, "their_relaxation_afterwards_kJ_per_mol": {"the rest": -26, "the ligand": -2}}, "ceilings_on_the_rate": {"method": "A rough ceiling, as no path was searched: the equilibrium constant, times the rate at which the two products would rejoin if every collision of hard spheres 5 Å across did so, and at most kT/h. A barrier to rejoining, a change of spin or the need to line up makes the real rate lower, perhaps by powers of ten. It's the forward rate alone, in the high-pressure limit, so a small molecule at a reactor's pressure can be far slower, and a surface far faster. The rates aren't checked against measurements, and an error of 10 kJ/mol changes one 8-fold at 300 °C. The methods share their entropies, whose error can be tenfold too, and isn't in the spread.", "200 °C": {"log10_of_the_rate_per_s": {"ωB97M-V": -3.2, "PBE0-D3(BJ)": -6.0, "r²SCAN-D4": -7.0, "ωB97M(2)": -4.4, "CCSD(T)": -3.0}, "spread_across_methods_in_powers_of_ten": 4.0, "in_ωB97M-V": {"set_by": "the products' parting", "ΔH_kJ_per_mol": 195, "log10_of_the_prefactor_of_exp(−ΔH/RT)_per_s": 18.3}}, "300 °C": {"log10_of_the_rate_per_s": {"ωB97M-V": 0.6, "PBE0-D3(BJ)": -1.8, "r²SCAN-D4": -2.6, "ωB97M(2)": -0.4, "CCSD(T)": 0.7}, "spread_across_methods_in_powers_of_ten": 3.3, "in_ωB97M-V": {"set_by": "the products' parting", "ΔH_kJ_per_mol": 194, "log10_of_the_prefactor_of_exp(−ΔH/RT)_per_s": 18.2}}, "400 °C": {"log10_of_the_rate_per_s": {"ωB97M-V": 3.2, "PBE0-D3(BJ)": 1.2, "r²SCAN-D4": 0.6, "ωB97M(2)": 2.4, "CCSD(T)": 3.4}, "spread_across_methods_in_powers_of_ten": 2.8, "in_ωB97M-V": {"set_by": "the products' parting", "ΔH_kJ_per_mol": 193, "log10_of_the_prefactor_of_exp(−ΔH/RT)_per_s": 18.2}}}, "species": [{"species": "Os(CO)4", "name": "tetracarbonylosmium", "formula": "C4O4Os", "spin": "singlet", "spins_tried": ["singlet", "triplet"], "starts_relaxed": {"by the learned potential": 22, "by DFT, until clearly higher": 2}, "in_PBE0-D3(BJ)": {"bonds_to_the_centre": [{"ligand": "CO", "count": 4, "distances_Å": {"Os–C": 1.922}, "bond_order": 0.95, "relaxed_force_constant_N_per_m": 250, "ligand's_intrinsic_charge_e": -0.07}], "angles_degrees": {"C–Os–C": [94, 148]}, "centre's_charge_e": {"intrinsic": 0.29, "Bader": 0.78}, "dipole_moment_D": 0.0, "highest_filled_level_eV": -7.1, "orbital_gap_eV": 3.6, "zero_point_energy_kJ_per_mol": 87.7, "entropy_at_298_K_J_per_mol_K": 404, "strongest_harmonic_infrared_bands_[cm⁻¹,km/mol]": [[382, 21], [444, 86], [591, 76], [2085, 3854], [2108, 557]], "atoms_Å": "Os 0.000 0.000 0.000; C -0.419 1.343 1.309; O -0.511 2.236 2.012; C 0.732 -1.230 1.283; O 0.997 -2.059 2.018; C -1.457 0.469 -1.162; O -2.407 0.582 -1.782; C 1.144 -0.583 -1.430; O 1.919 -0.759 -2.247"}}, {"species": "Os(CO)3", "name": "tricarbonylosmium", "formula": "C3O3Os", "spin": "singlet", "spins_tried": ["singlet", "triplet"], "electronic_energies_of_other_low_spins_over_this_one_kJ_per_mol": {"triplet": {"ωB97M-V": 29.3, "PBE0-D3(BJ)": 36.7, "r²SCAN-D4": 36.2, "ωB97M(2)": 54.4}}, "starts_relaxed": {"by the learned potential": 22, "by DFT, until clearly higher": 11}, "in_PBE0-D3(BJ)": {"bonds_to_the_centre": [{"ligand": "CO", "count": 1, "distances_Å": {"Os–C": 1.805}, "bond_order": 1.48, "relaxed_force_constant_N_per_m": 536, "ligand's_intrinsic_charge_e": 0.02}, {"ligand": "CO", "count": 2, "distances_Å": {"Os–C": 1.913}, "bond_order": 1.02, "relaxed_force_constant_N_per_m": 299, "ligand's_intrinsic_charge_e": -0.11}], "angles_degrees": {"C–Os–C": [90, 147]}, "centre's_charge_e": {"intrinsic": 0.2, "Bader": 0.64}, "dipole_moment_D": 2.67, "highest_filled_level_eV": -6.71, "orbital_gap_eV": 3.27, "zero_point_energy_kJ_per_mol": 66.4, "entropy_at_298_K_J_per_mol_K": 367, "strongest_harmonic_infrared_bands_[cm⁻¹,km/mol]": [[445, 66], [594, 8], [629, 27], [2064, 2966], [2161, 185]], "atoms_Å": "Os 0.000 0.000 0.000; C 0.366 -1.755 -0.202; O 0.605 -2.874 -0.311; C -1.871 -0.387 -0.103; O -2.955 -0.635 -0.368; C 1.599 0.434 -0.957; O 2.444 0.643 -1.698"}}, {"species": "CO", "name": "carbon monoxide", "formula": "CO", "smiles": "[C-]#[O+]", "spin": "singlet"}], "run_times": ["search over shapes, conformers and spins, with the learned potential OrbMol-v2, 3 runs (2 to 9 atoms): 11 to 55 s each on 4 vCPUs (AMD EPYC, Intel Xeon).", "PBE0-D3(BJ) relaxations and vibrations, in the DFT code (9 atoms): 474 s on 8 vCPUs (AMD EPYC).", "single points in four functionals, with PBE0's charges and bond orders, in the DFT code, 2 runs (9 atoms): 156 to 258 s each on 8 vCPUs (AMD EPYC).", "PBE0-D3(BJ) relaxation along soft imaginary modes, and vibrations, in the DFT code (9 atoms): 608 s on 8 vCPUs (AMD EPYC).", "PBE0-D3(BJ) relaxations and vibrations, in the DFT code, 2 runs (2 to 7 atoms): 6 to 5,263 s each on 4 vCPUs (AMD EPYC).", "single points in four functionals, with PBE0's charges and bond orders, in the DFT code, 3 runs (2 to 7 atoms): 9 to 409 s each on 4 vCPUs (AMD EPYC).", "PBE0 single points without and with spin–orbit coupling, in the DFT code, 3 runs (2 to 9 atoms): 3 to 21 s each on 4 vCPUs (AMD EPYC).", "CCSD(T) in a triple-zeta basis, and MP2 in a quadruple-zeta one, in the DFT code, 2 runs (7 to 9 atoms): 88 to 342 s each on 16 vCPUs (AMD EPYC).", "CCSD(T) in a triple-zeta basis, and MP2 in a quadruple-zeta one, in the DFT code (2 atoms): 3 s on 4 vCPUs (AMD EPYC).", "PBE0-D3(BJ) single points of the two unrelaxed fragments, in the DFT code (7 atoms): 24 s on 4 vCPUs (AMD EPYC)."]}